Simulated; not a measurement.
{"formula": "Ti5B6", "space_group": "Cmmm", "property": "relaxed structure and formation energy", "method": {"name": "r²SCAN", "program": "dft", "known_error": "On alloys and other crystals with few anions or none in our tests, it missed measured formation enthalpies by 0.05 eV per atom and volumes by 1.5% on average. Its competing phases and elements may have used one too. Put on one zero, their energies agreed within 0.13 meV per atom in nine of ten, but about one magnetic run in fifty ended in another state."}, "notes": ["A learned potential took the relaxation's first steps, and DFT finished it. No distortion of lower symmetry was looked for, except any that an order of spins or orbitals brings, so the crystal may be unstable against one.", "The hull is built from a list of measured and predicted phases of these elements, in the same method. Most of those were relaxed by a learned potential and then loosely by DFT, which in a few left the potential's cell as it was.", "In our tests the cohesive energies of 22 transition metals missed by 0.4 eV per atom on average, and a compound carries its elements' errors in proportion.", "The states at the Fermi level are averaged over about 0.1 eV.", "A label such as Ti1 counts that element's sites, in the structure's order.", "Our list of phases has no other structure of this formula, so none was compared."], "values": {"formation_energy_eV_per_atom": -0.953, "energy_above_hull_meV_per_atom": 3, "cohesive_energy_eV_per_atom": 6.46, "band_gap_eV": 0.0, "states_at_fermi_level_per_eV_per_atom": 0.36, "unenhanced_sommerfeld_coefficient_mJ_per_K2_per_mol_of_atoms": 0.84, "density_g_per_cm3": 4.59, "volume_Å3_per_atom": 10.01, "magnetic_order": "none", "dimensions_of_bonding": 3, "is_polar": false, "nearest_neighbours_Å": {"B–B": 1.76, "Ti–B": 2.33}, "neighbours": {"Ti1": "12 B (8 at 2.40 and 4 at 2.44 Å) and 8 Ti (4 at 2.96, 2 at 3.04 and 2 at 3.26 Å)", "Ti2": "7 B (2 at 2.33, 4 at 2.34 and 1 at 2.52 Å) and 10 Ti at 2.86 to 3.26 Å", "Ti3": "7 B (4 at 2.35, 2 at 2.37 and 1 at 2.51 Å) and 10 Ti at 2.86 to 3.26 Å", "B1": "2 B at 1.81 Å (114° apart) and 7 Ti (4 at 2.35, 2 at 2.37 and 1 at 2.52 Å)", "B2": "2 B at 1.78 Å (117° apart) and 7 Ti (4 at 2.34, 2 at 2.44 and 1 at 2.51 Å)", "B3": "3 B (1 at 1.76 and 2 at 1.78 Å) and 6 Ti (2 at 2.33 and 4 at 2.40 Å)"}, "lowest_mixture_of_other_formulas": [{"formula": "Ti3B4", "space_group": "Immm", "share_of_atoms": 0.636, "formation_energy_eV_per_atom": -0.993, "structure_is_from": "the Materials Project"}, {"formula": "TiB", "space_group": "Pnma", "share_of_atoms": 0.364, "formation_energy_eV_per_atom": -0.893, "structure_is_from": "the Materials Project"}], "energy_above_that_mixture_meV_per_atom": 3}, "structure": {"cell": {"a": 3.037, "b": 22.204, "c": 3.265}, "sites": [["Ti", "2a", 0, 0, 0], ["Ti", "4i", 0, 0.3857, 0], ["Ti", "4j", 0, 0.1948, 0.5], ["B", "4i", 0, 0.2722, 0], ["B", "4j", 0, 0.0816, 0.5], ["B", "4j", 0, 0.4603, 0.5]], "relaxed_in": "r²SCAN", "before_relaxation": {"source": "a calculated one, made by putting other elements into a structure from the Materials Project or the Crystallography Open Database and relaxing it with the learned potential PET-OMat", "space_group": "Cmmm", "cell": {"a": 3.042, "b": 22.27, "c": 3.266}, "sites": [["Ti", "2a", 0, 0, 0], ["Ti", "4i", 0, 0.3861, 0], ["Ti", "4j", 0, 0.1947, 0.5], ["B", "4i", 0, 0.2717, 0], ["B", "4j", 0, 0.0809, 0.5], ["B", "4j", 0, 0.4603, 0.5]]}}, "notes_on_the_results": {"notes": ["The formation energy is relative to ω-Ti (lower in r²SCAN than its usual form) and α-rhombohedral B.", "The relaxed crystal is itself among the listed phases, one from Alexandria.", "No lower state came from starting with parallel or opposed spins."]}, "run_times": {"relaxation_and_ground_state": ["The learned potential PET-MAD, first guess at the structure, which DFT may not use (11 atoms): 9 s on 4 vCPUs (Intel Xeon).", "r²SCAN single point, 9 runs (11 atoms): from 8 s (480 k-points, light settings) to 21 s (432 k-points, spin-polarised, light settings) on 4 vCPUs (AMD EPYC), summing to 2.2 min.", "r²SCAN single point, 3 runs: from 7 s (11 atoms, 960 k-points) to 22 s (22 atoms, 240 k-points, spin-polarised, light settings) on 16 vCPUs (AMD EPYC), summing to 41 s.", "r²SCAN relaxation (11 atoms, 495 k-points, 6 steps): 10 s on 16 vCPUs (AMD EPYC).", "r²SCAN single point with band energies (11 atoms, 560 k-points, bands at 429 k-points): 9 s on 16 vCPUs (AMD EPYC).", "Together these used 25 vCPU-minutes."]}}